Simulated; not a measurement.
{"fragment": "Pt(CH3)2(CO)2", "formula": "PtC4H6O2", "covered_by": "H*, 4 in the cell, or 2.5 a nm²", "face": "PtSi(011)", "about": "Part of a network of reactions for the thermal atomic layer deposition of PtSi on itself. The slab was cut from the crystal at rev-vdW-DF2's lattice (a = 5.657, b = 3.626, c = 5.967 Å), and is 8.2 Å thick, with its lowest 50% of atoms held and Si outermost. In rev-vdW-DF2 it had the lowest surface energy of 37 endings of 9 low-index faces that aren't polar, each in its smallest cell, at chemical potentials midway between those of the film's equilibria with its two neighbouring solids. In rev-vdW-DF2's tests of this slab with Cl, CO and an adatom, a finer k-mesh than the energies' moved an energy of adsorption by up to 0.02 eV (1.4%), and more held layers by 0.11 eV (9.7%), where the percentages are of those energies' mean size.", "method": "Plane-wave PAW DFT in our DFT code. rev-vdW-DF2 made the structures and vibrations, from starts that learned potentials proposed, and r²SCAN+rVV10, optB88-vdW and RPBE are single points on those structures. optB88-vdW is close kin to rev-vdW-DF2, so their agreement shows little. RPBE has no dispersion, so it binds large fragments too weakly, to the slab and to each other. A star marks what is adsorbed. Energies are electronic, with no zero-point energy unless they say so. PET-MAD ran with D3 dispersion. The slab is Pt48Si48, with its lowest 48 atoms held, in a cell of 1.58 nm² by 25 Å, with a dipole correction. Its k-mesh is 2×2 shifted for structures and 2×2 shifted for energies, which are extrapolated from a Gaussian smearing of 0.2 eV. Each energy had a search for lower electronic states. rev-vdW-DF2's also tested for a magnet, and the other methods have spin only where it found one. In a bond or a structure the slab's atoms are marked (s) and the layer's (l), and z is from the slab's highest atom under the layer alone. Atoms count as bonded within 1.22 times the sum of their covalent radii plus 0.1 Å, and hollows of different stacking aren't told apart. Wavenumbers are with the slab held still, so by the reduced mass the stretch of a bond to one of its atoms is too low, by up to about half where that atom is much the lighter. The layer is held still too, so the stretch of a heavy atom's bond to one of its light atoms can be several times too low. The layer's copies are spectators, and whatever the equation names is added to them. Every structure has that same count, which stay whole on the slab but are arranged anew, and its energy is taken against the layer alone, as its own search arranged it, which needn't be the lowest way. What is added can squeeze the spectators into the rest of a small cell, which can cost more than on a wide face at this coverage. Only a metal atom that is added, bare or in a complex, may bond to spectators, and not if one of its ligands is their like. Any other bond to one counts as another species, and so as another step. Whether such a layer would form, or last at a process's temperature, isn't tested here.", "the_layer_alone_in_rev-vdW-DF2": {"copies_by_their_bonds": {"H to 1 Si": 4}}, "known_errors": ["Against 9 binding energies of H, O and small molecules on Ru, Rh and Ir, derived from measurements, the mean absolute error was 0.33 eV (29% of the mean size) in rev-vdW-DF2, 0.49 (43%) in r²SCAN+rVV10, 0.33 (29%) in optB88-vdW and 0.29 (25%) in RPBE. In rev-vdW-DF2, all of them were too strong. RPBE's error is mostly that of NH₃ and two alkanes, which it binds too weakly or not at all. In rev-vdW-DF2, 7 differences between them of over 0.2 eV (0.61 on average) were 25% off, and 100% had the right sign. So rev-vdW-DF2 missed our pass mark (0.2 eV and 25%, with differences under 50% off and 85% right in sign). Trends between faces are barely tested. No measured case had a halogen, a precursor or a large ligand, or was on Mo or a compound.", "In all 26 whole reactions that were checked against tabulated enthalpies (of metal halides, carbonyls and RuO₄), all four methods put the way from the gaseous precursor to the film too far uphill, by a mean 1.6 to 1.9 eV a molecule (47% to 57% of the mean size). Their spread doesn't show this error, and how it's shared among the steps is unknown.", "That check is of clean faces. Among spectators only two values were checked, water's binding among O on Ru and CO's barrier to burning among O on Rh (with 0.44 of a layer, against the measured 0.5), and the mean absolute error was 0.18 eV (20% of the mean size) in rev-vdW-DF2, 0.33 (37%) in r²SCAN+rVV10, 0.18 (21%) in optB88-vdW and 0.27 (30%) in RPBE. These are too few for a pass.", "A lower arrangement may exist. A fragment that is no step's reactant has seldom had such a start.", "Of 161 random states and tops on covered faces, a search twice as long from another seed found one lower by over 0.1 eV for 29 (18%), by 1.12 eV at most, and only a higher one for 25. It found one for 1 of the 2 that had none.", "In 14 random cases with no spin in the narrower cells, VASP's r²SCAN+rVV10 gave the saddles' heights over their two ends within 0.008 eV of this program's on average (1.0% of their mean size), and 0.04 eV at worst."], "search": "The learned potential PET-MAD relaxed 56 starts, and then 32 changes to the lowest. The starts brought the free molecule down onto the layer or into a hole in it, or took its poses from the clean face, so a lower form may lie behind a barrier. Some were set aside, as it broke up (5 starts); a spectator rose out of contact with the slab (1 start). Another learned potential relaxed the lowest again. DFT relaxed 6 of the proposed structures.", "reaction": "Pt(CH3)2(CO)2(g) → Pt(CH3)2(CO)2*", "its_energy_eV": {"covered": {"rev-vdW-DF2": -1.32, "r²SCAN+rVV10": -1.6, "optB88-vdW": -1.42, "RPBE": -0.2, "range": "1.40 eV, 123% of their mean size (0.28 eV without RPBE)", "signs": "agree"}, "clean": {"rev-vdW-DF2": -1.35, "r²SCAN+rVV10": -1.64, "optB88-vdW": -1.43, "RPBE": -0.2}}, "rise_from_the_clean_face_eV": {"rev-vdW-DF2": 0.02, "r²SCAN+rVV10": 0.04, "optB88-vdW": 0.01, "RPBE": 0.0, "range": "0.04 eV, of values near zero (0.03 eV without RPBE)", "signs": "too near zero to tell"}, "entrance": "PET-MAD pressed the molecule through the layer onto the slab and lifted it off in several ways, and DFT relaxed only the highest point of the lowest one or two, with the height of its centre held and springs that keep its bonds from stretching far, which can raise it. A point whose layer then moved by over 0.8 Å is passed over, so the easiest way in may be lower. It lay 3.2 Å from the slab, and at -0.68 eV against the free molecule in rev-vdW-DF2. So no clear barrier over the gas was seen, but the potential may hide one further in. In rev-vdW-DF2 it takes 0.6 eV/Å to hold it there, so it's on a steep slope, and the top lies elsewhere.", "in_rev-vdW-DF2": {"bonded": "Pt to 1 Si; C to 1 Si", "bonded_on_the_clean_face": "Pt to 1 Si; C to 1 Si", "bonds_to_the_slab_Å": {"Pt1–Si(s)": [2.36], "C12–Si(s)": [2.03]}, "own_bonds_Å": {"Pt1–C2": 2.14, "Pt1–C6": 2.09, "Pt1–C10": 1.96, "C10–O11": 1.15, "Pt1–C12": 2.18, "C12–O13": 1.19}, "bader_charge_e": -0.89, "bader_charges_e": {"Pt1": 0.11, "C2": -0.15, "C6": -0.17, "C10": 1.03, "O11": -1.1, "C12": 0.45, "O13": -1.07}, "work_function_eV": {"the_layer_alone": 4.96, "with_it": 4.98}, "wavenumbers_cm-1": "26 32 43 62 70 85 106 107 120 137 171 211 256 273 389 429 437 458 478 516 534 736 785 807 833 1169 1213 1387 1402 1404 1421 1711 2040 2919 2947 3002 3022 3031 3055", "to_the_nearest_spectators_Å": ["H5–H(l) 2.47", "H7–H(l) 2.81", "H3–H(l) 3.83"], "structure_Å": "Pt1 0.00 0.00 2.27; C2 0.32 1.91 3.18; H3 -0.36 2.65 2.74; H4 0.08 1.78 4.25; H5 1.36 2.25 3.08; C6 -2.02 0.55 2.33; H7 -2.67 -0.22 1.89; H8 -2.21 1.51 1.83; H9 -2.25 0.67 3.40; C10 1.88 -0.48 2.49; O11 2.98 -0.73 2.70; C12 -0.60 -2.07 1.93; O13 -0.81 -2.70 2.93; Si(s) 0.24 0.51 -0.02; Si(s) -0.89 -2.69 0.02; H(l) 3.06 2.95 1.44; H(l) -5.43 0.03 1.42; H(l) -1.76 5.96 1.43"}, "doubts": ["Some of these results are doubtful; see the notes after them."], "notes_on_the_results": {"doubts": ["On PET-MAD 6 of 56 starts of Pt(CH3)2(CO)2* broke up, so it may split where it reaches the slab, as most of those starts put it in a ready hole in the layer. Its state is only the lowest that stayed whole.", "On PET-MAD 23 of 112 starts of Pt(CH3)2(CO)2* on the clean face broke up, so it may split as it lands. Its state is only the lowest that stayed whole."]}, "run_times": ["a search for a fragment's layers with the learned potential PET-MAD (133 atoms): 5,691 s on 16 vCPUs (AMD EPYC).", "anneals by molecular dynamics, and relaxations with a learned potential, and not DFT (100 atoms): 104 s on one shared H100.", "relaxations with a learned potential, and not DFT, 2 runs (100 to 113 atoms): 1 to 2 s each on one shared H100.", "rev-vdW-DF2 relaxation of a slab in our DFT code, 10 runs (100 to 113 atoms): 81 to 1,050 s each on 16 vCPUs (AMD EPYC, Intel Xeon).", "rev-vdW-DF2 single point on a slab in our DFT code, with a search for lower electronic states, 7 runs (100 to 113 atoms): 39 to 984 s each on 16 vCPUs (AMD EPYC, Intel Xeon).", "a search for a fragment's poses with the learned potential PET-MAD (109 atoms): 2,418 s on 16 vCPUs (Intel Xeon).", "a search for a fragment's poses among spectators with the learned potential PET-MAD (113 atoms): 786 s on 16 vCPUs (Intel Xeon).", "r²SCAN+rVV10 single point on a slab in our DFT code, with a search for lower electronic states, 4 runs (100 to 113 atoms): 139 to 440 s each on 16 vCPUs (AMD EPYC, Intel Xeon).", "optB88-vdW single point on a slab in our DFT code, with a search for lower electronic states, 4 runs (100 to 113 atoms): 55 to 125 s each on 16 vCPUs (AMD EPYC, Intel Xeon).", "RPBE single point on a slab in our DFT code, with a search for lower electronic states, 4 runs (100 to 113 atoms): 44 to 138 s each on 16 vCPUs (AMD EPYC, Intel Xeon).", "rev-vdW-DF2 force constants of an adsorbate by finite differences in our DFT code, 3 runs (113 atoms): 550 to 1,184 s each on 16 vCPUs (AMD EPYC, Intel Xeon).", "rev-vdW-DF2 relaxation with a molecule's height held in our DFT code, with the learned potential PET-MAD choosing the steps, 2 runs (113 atoms): 308 to 855 s each on 16 vCPUs (Intel Xeon)."]}